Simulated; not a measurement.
{"subject": "A step of wet etching: the Si–Ge bond of SiH₃–GeH₃, attacked in water by OH⁻ with N(CH₃)₄⁺, with 3 further water molecules", "context": "The cluster is a free molecule that stands for one site of SiGe, with no lattice to hold it. The etchant is met in concentrated TMAH. Clusters and etchants are crossed systematically, so this needn't be a workable etch, and one step's rate isn't a film's etch rate.", "cluster_smiles": "[SiH3:1][GeH3:2]", "etchant_smiles": "[OH-:3].C[N+](C)(C)C", "numbered_atoms": "1 is the centre, 2 leaves it, and 3 or an atom like it attacks. Protons on N, O, S and halogens are free to move, so the names are of the starting forms.", "total_charge": 0, "method": {"search": "A learned potential (OrbMol-v2), with a correction for the solvent that we fitted to DFT, searched at random for the complexes, intermediates and saddles, with protons passing directly or by way of the other molecules. It kept only paths on which the named etchant breaks the named bond, though a water may bind the centre too, and which leave the cluster's other bonds whole. So an attack by another of the molecules, on another bond or on a capping group may be faster. Most of that search ran on a quicker network that we taught to copy the potential, which then refined the lowest. All structures are closed shells, so no path by way of radicals, or of the solid's own electrons and holes, was searched.", "structures_and_vibrations": "B3LYP-D4 in PySCF, in a C-PCM continuum of water with SMD's radii (but at least 2 Å for metals), then converged the lowest candidates, followed each saddle downhill to both its ends by relaxations in short steps, and gave the vibrations, by differences of its forces. Its basis is def2-SVP on H to F, and def2-TZVP on heavier atoms without the main groups' f functions, with diffuse functions on N, chalcogens and halogens. Every structure, vibration and energy here is from DFT or beyond. ", "energies": "Final energies are single points by PySCF, in the def2-TZVPD basis with density fitting, in SMD's continuum of water at 25 °C, with SMD18's radii for Br and I and at least 2 Å for each metal. Elements past Kr have def2's scalar-relativistic core potentials, and there is no other relativity, no spin–orbit coupling and no counterpoise correction. The second continuum is C-PCM, with 1.2 times the van der Waals radii (1.32 Å for H, and at least 2.4 Å for metals) and no surface tensions. The values in a vacuum are on the same structures. There most ions with two or more negative charges don't bind their last electrons, which only the basis holds in. CCSD(T) is a composite estimate of its basis limit in a vacuum, with ωB97M-V's solvation energy added: Hartree–Fock in quadruple zeta, MP2's correlation extrapolated from triple and quadruple zeta (both by PySCF), and Psi4's DLPNO-CCSD(T) less its local MP2 in triple zeta, with its normal cut-offs, but for a tight one on pairs and looser ones on triples. The bases are jun-cc-pV(n+d)Z for H, B to F and Al to Cl, cc-pwCVnZ for the d block, and aug-cc-pwCVnZ less its highest diffuse shell for the heavier p block, with core potentials from Cu on. The d block's outer cores and the heavier p block's d shells are correlated, and other cores are frozen. On 14 small reactions of ours, the local approximation was 0.014 eV (0.6% of their mean size) from canonical CCSD(T) on average, and at most 0.04 eV (3%), and bound every complex a little too weakly.", "charges_and_bond_orders": "Charges, Wiberg's bond orders (both in intrinsic atomic orbitals) and frontier levels are ωB97M-V's in SMD. Atoms are numbered by their lines in that point's own structure, and angles are in degrees.", "free_energies": "A free energy adds to each method's energy the zero-point and thermal terms of a rigid rotor and harmonic oscillator, with Grimme's free-rotor entropy for soft modes, at 1 mol/L. Each state is the lowest arrangement that was found for it, with no symmetry number or entropy of conformers, so values are for one bond. Changes of conformer and of hydrogen bonds, the moves of protons away from an intermediate's centre or within the reactants' and products' complexes, and a metal's uptake of water are all taken to be fast.", "barriers_and_rates": "The barrier is the largest rise in free energy along the path, from the separate reactants, their complex, or any intermediate that is reached before that rise's top. B3LYP-D4, with estimated thermal terms, judges which minima off the path are so reached. But where such a minimum seemed deep enough to raise the barrier, and its way in lay within about 30 kJ/mol of that top, ωB97M-V at 25 °C settles it for all methods. Every method's barrier is along the path that is lowest by ωB97M-V, which needn't be its own lowest. Rates are Eyring's, with no tunnelling or recrossing. The continuum is that of pure water at 25 °C at every temperature, which is a rough stand-in for a hot or concentrated bath, and its own entropy is counted in the energy. Bringing molecules together costs a gas's entropy here, so a barrier from the separate reactants probably grows too fast with temperature, by roughly 15 kJ/mol in 100 K, and these rates give no reliable activation energy."}, "known_errors": "These calculations missed their check against measurements, in every method. On 31 measured rates of molecules in water, ωB97M-V's barriers are 13 kJ/mol (17%) off on average, which is over a hundredfold in rate. It orders 49 of 53 clearly different pairs of molecules' rates rightly, but its differences are about as far off as the measured ones are large. Against 19 etch rates of Si, Ge and their compounds, each taken as one site's barrier, it's 27 kJ/mol (30%) off, and orders only 16 of 21 clear pairs rightly, so it doesn't predict selectivities. Its 22 activation energies are 30 kJ/mol (51%) too low on average. No molecule tested an oxidation, fluoride's attack on Si, or any bond of Si or Ge but Si–O, and nothing tested HfO₂, ZrO₂, a low-k film or any III–V compound but AlN. For bonds of Ge, ωB97M-V rightly makes SiGe slower than Si in TMAH, but with a barrier 40 kJ/mol (46%) too high. That of Ge in H₂O₂ is 57 (83%) too high, which wrongly makes it slower than Si there, though it really etches far faster. Water's own path also runs in such a bath, so a barrier above water's doesn't mean that this etchant slows the step. In our own tests, three new searches in place of the one, with an earlier and less thorough way of following them up, moved 102 barriers by 4 kJ/mol (6%) on average, 13 of them by over 10, and by at most 26. Converging and vibrating the structures again in a triple-zeta basis on every atom moved 21 smaller cases' barriers by 1.2 kJ/mol (1.4%) on average, and by at most 4. The forces leave out the grid's response. Adding it, on a finer grid, moved 34 structures' free energies by 0.3 kJ/mol on average (0.4% of a typical barrier), and by at most 3.", "separate_reactants": {"about": "The zero of every level is the cluster alone at 1 mol/L, and the etchant together with its waters at 1 mol/L, each in the continuum. That leaves out the coming together of C₄H₁₂N⁺ and OH⁻ from a dilute bath, whose free energy is +6 kJ/mol by ωB97M-V at 1 mol/L, from three waters round each.", "cluster": {"centre": "Si1", "centre's_charge": 0.43, "centre's_neighbours": [{"atoms": "Si1–Ge2", "group": "GeH₃, which leaves", "length_ang": 2.39, "bond_order": 1.01, "charge": 0.23}, {"atoms": "Si1–H3", "group": "H", "length_ang": 1.486, "bond_order": 0.96, "charge": -0.13, "angle_from_the_leaving_atom": 110}, {"atoms": "Si1–H4", "group": "H", "length_ang": 1.486, "bond_order": 0.96, "charge": -0.13, "angle_from_the_leaving_atom": 110}, {"atoms": "Si1–H5", "group": "H", "length_ang": 1.486, "bond_order": 0.96, "charge": -0.13, "angle_from_the_leaving_atom": 110}], "highest_filled_eV": -10.049, "lowest_empty_eV": 1.314}, "etchant_with_its_waters": {"molecules": "C₄H₁₂N⁺ + OH⁻ + 3 H₂O", "highest_filled_eV": -9.823}}, "mechanism": "associative: the centre takes a new group, and the bond breaks afterwards", "lowest_path_found": [{"point": "the reactants' complex", "molecules": "C₄H₁₂N⁺ + GeSiH₆ + OH⁻ + 3 H₂O", "free_energy_at_25_C_kJ_per_mol": {"ωB97M-V": 24.9, "PBE0-D3(BJ)": 23.9, "r²SCAN-D4": 26.8, "LC-ωPBE-D3(BJ)": 23.7, "ωB97M-V in C-PCM": 35.8}, "energy_without_thermal_terms_by_ωB97M-V_kJ_per_mol": -23.1, "centre": "Si1", "centre's_charge": 0.42, "centre's_neighbours": [{"atoms": "Si1–Ge2", "group": "GeH₃, which leaves", "length_ang": 2.389, "bond_order": 1.01, "charge": 0.22}, {"atoms": "Si1–H12", "group": "H", "length_ang": 1.486, "bond_order": 0.96, "charge": -0.13, "angle_from_the_leaving_atom": 110}, {"atoms": "Si1–H13", "group": "H", "length_ang": 1.487, "bond_order": 0.97, "charge": -0.12, "angle_from_the_leaving_atom": 110}, {"atoms": "Si1–H14", "group": "H", "length_ang": 1.484, "bond_order": 0.96, "charge": -0.13, "angle_from_the_leaving_atom": 111}], "imaginary_modes_counted_as_real_per_cm": ["26i"]}, {"point": "saddle 1", "what": "Between the two ends of its descents, Si1–O3 forms.", "unstable_mode_per_cm": "106i", "that_mode_mostly_changes": ["Si1–O3"], "free_energy_at_25_C_kJ_per_mol": {"ωB97M-V": 45.9, "PBE0-D3(BJ)": 47.8, "r²SCAN-D4": 47.4, "LC-ωPBE-D3(BJ)": 49.6, "ωB97M-V in C-PCM": 39.2}, "energy_without_thermal_terms_by_ωB97M-V_kJ_per_mol": -15.9, "centre": "Si1", "centre's_charge": 0.47, "centre's_neighbours": [{"atoms": "Si1–Ge2", "group": "GeH₃, which leaves", "length_ang": 2.383, "bond_order": 0.99, "charge": 0.2}, {"atoms": "Si1–O3", "group": "OH", "length_ang": 2.419, "bond_order": 0.15, "charge": -0.91, "hydrogen_bonds_accepted": 2, "angle_from_the_leaving_atom": 80}, {"atoms": "Si1–H12", "group": "H", "length_ang": 1.48, "bond_order": 0.94, "charge": -0.15, "angle_from_the_leaving_atom": 117}, {"atoms": "Si1–H13", "group": "H", "length_ang": 1.521, "bond_order": 0.86, "charge": -0.22, "angle_from_the_leaving_atom": 102}, {"atoms": "Si1–H14", "group": "H", "length_ang": 1.484, "bond_order": 0.95, "charge": -0.14, "angle_from_the_leaving_atom": 116}], "other_imaginary_modes_counted_as_real_per_cm": ["9i"]}, {"point": "intermediate 1", "what": "an adduct", "molecules": "C₄H₁₂N⁺ + GeSiH₇O⁻ + 3 H₂O", "free_energy_at_25_C_kJ_per_mol": {"ωB97M-V": 12.0, "PBE0-D3(BJ)": 17.6, "r²SCAN-D4": 18.5, "LC-ωPBE-D3(BJ)": 29.2, "ωB97M-V in C-PCM": -1.4}, "energy_without_thermal_terms_by_ωB97M-V_kJ_per_mol": -41.7, "centre": "Si1", "centre's_charge": 0.8, "centre's_neighbours": [{"atoms": "Si1–Ge2", "group": "GeH₃, which leaves", "length_ang": 2.783, "bond_order": 0.55, "charge": -0.16}, {"atoms": "Si1–O3", "group": "OH", "length_ang": 1.781, "bond_order": 0.5, "charge": -0.88, "hydrogen_bonds_accepted": 2, "angle_from_the_leaving_atom": 175}, {"atoms": "Si1–H12", "group": "H", "length_ang": 1.484, "bond_order": 0.9, "charge": -0.19, "angle_from_the_leaving_atom": 84}, {"atoms": "Si1–H13", "group": "H", "length_ang": 1.478, "bond_order": 0.9, "charge": -0.19, "angle_from_the_leaving_atom": 83}, {"atoms": "Si1–H14", "group": "H", "length_ang": 1.484, "bond_order": 0.91, "charge": -0.17, "angle_from_the_leaving_atom": 85}]}, {"point": "held point 1", "what": "No lower saddle was found for this part, in which Si1–Ge2 breaks. In its place this is the structure relaxed with Si1–Ge2 held apart, from which DFT falls to the bonded side when it's let go.", "force_left_on_that_bond_eV_per_ang": 0.08, "free_energy_at_25_C_kJ_per_mol": {"ωB97M-V": 11.0, "PBE0-D3(BJ)": 27.6, "r²SCAN-D4": 26.0, "LC-ωPBE-D3(BJ)": 37.7, "ωB97M-V in C-PCM": 5.5}, "energy_without_thermal_terms_by_ωB97M-V_kJ_per_mol": -38.8, "note": "By ωB97M-V, with the thermal terms, it lies under a neighbouring minimum, and so is no barrier from that side.", "centre": "Si1", "centre's_charge": 0.98, "centre's_neighbours": [{"atoms": "Si1–Ge2", "group": "GeH₃, which leaves", "length_ang": 3.907, "bond_order": 0.08, "charge": -0.45}, {"atoms": "Si1–O3", "group": "OH", "length_ang": 1.685, "bond_order": 0.69, "charge": -0.87, "hydrogen_bonds_accepted": 2, "angle_from_the_leaving_atom": 165}, {"atoms": "Si1–H12", "group": "H", "length_ang": 1.48, "bond_order": 0.91, "charge": -0.17, "angle_from_the_leaving_atom": 69}, {"atoms": "Si1–H13", "group": "H", "length_ang": 1.473, "bond_order": 0.93, "charge": -0.16, "angle_from_the_leaving_atom": 65}, {"atoms": "Si1–H14", "group": "H", "length_ang": 1.48, "bond_order": 0.93, "charge": -0.16, "angle_from_the_leaving_atom": 84}]}, {"point": "intermediate 2", "what": "an intermediate with the bond broken and a new group on the centre", "molecules": "C₄H₁₂N⁺ + SiH₄O + GeH₃⁻ + 3 H₂O", "free_energy_at_25_C_kJ_per_mol": {"ωB97M-V": -1.8, "PBE0-D3(BJ)": 7.6, "r²SCAN-D4": 5.6, "LC-ωPBE-D3(BJ)": 22.8, "ωB97M-V in C-PCM": -16.4}, "energy_without_thermal_terms_by_ωB97M-V_kJ_per_mol": -56.6, "centre": "Si1", "centre's_charge": 1.03, "centre's_neighbours": [{"atoms": "Si1–Ge2", "group": "GeH₃, which leaves", "length_ang": 7.591, "bond_order": 0, "charge": -0.43}, {"atoms": "Si1–O11", "group": "OH", "length_ang": 1.651, "bond_order": 0.76, "charge": -0.91, "hydrogen_bonds_accepted": 1, "angle_from_the_leaving_atom": 35}, {"atoms": "Si1–H12", "group": "H", "length_ang": 1.481, "bond_order": 0.93, "charge": -0.17, "angle_from_the_leaving_atom": 104}, {"atoms": "Si1–H13", "group": "H", "length_ang": 1.485, "bond_order": 0.91, "charge": -0.19, "angle_from_the_leaving_atom": 79}, {"atoms": "Si1–H14", "group": "H", "length_ang": 1.486, "bond_order": 0.91, "charge": -0.18, "angle_from_the_leaving_atom": 140}]}, {"point": "saddle 2", "what": "Between the two ends of its descents, H34 moves from O10 to Ge2.", "unstable_mode_per_cm": "1347i", "that_mode_mostly_changes": ["O10–H34", "Ge2–H34"], "free_energy_at_25_C_kJ_per_mol": {"ωB97M-V": 9.8, "PBE0-D3(BJ)": 12.5, "r²SCAN-D4": 3.5, "LC-ωPBE-D3(BJ)": 23.6, "ωB97M-V in C-PCM": -3.3}, "energy_without_thermal_terms_by_ωB97M-V_kJ_per_mol": -32.2, "centre": "Si1", "centre's_charge": 0.99, "centre's_neighbours": [{"atoms": "Si1–Ge2", "group": "GeH₃, which leaves", "length_ang": 4.138, "bond_order": 0, "charge": -0.12}, {"atoms": "Si1–O10", "group": "OH", "length_ang": 1.637, "bond_order": 0.81, "charge": -0.95, "hydrogen_bonds_accepted": 2, "angle_from_the_leaving_atom": 41}, {"atoms": "Si1–H12", "group": "H", "length_ang": 1.49, "bond_order": 0.91, "charge": -0.19, "angle_from_the_leaving_atom": 131}, {"atoms": "Si1–H13", "group": "H", "length_ang": 1.489, "bond_order": 0.9, "charge": -0.2, "angle_from_the_leaving_atom": 120}, {"atoms": "Si1–H14", "group": "H", "length_ang": 1.49, "bond_order": 0.91, "charge": -0.19, "angle_from_the_leaving_atom": 70}], "other_changing_bonds": [{"atoms": "Ge2–H34", "length_ang": 1.838, "bond_order": 0.56}, {"atoms": "O10–H34", "length_ang": 1.259, "bond_order": 0.37}]}, {"point": "the products' complex", "molecules": "C₄H₁₂N⁺ + SiH₃O⁻ + GeH₄ + 3 H₂O", "free_energy_at_25_C_kJ_per_mol": {"ωB97M-V": -67.1, "PBE0-D3(BJ)": -50.8, "r²SCAN-D4": -60.7, "LC-ωPBE-D3(BJ)": -57.7, "ωB97M-V in C-PCM": -66.7}, "energy_without_thermal_terms_by_ωB97M-V_kJ_per_mol": -115.6, "centre": "Si1", "centre's_charge": 1.0, "centre's_neighbours": [{"atoms": "Si1–Ge2", "group": "GeH₄, which leaves", "length_ang": 4.399, "bond_order": 0, "charge": 0.38}, {"atoms": "Si1–O10", "group": "O", "length_ang": 1.606, "bond_order": 0.94, "charge": -1.09, "hydrogen_bonds_accepted": 2}, {"atoms": "Si1–H12", "group": "H", "length_ang": 1.5, "bond_order": 0.88, "charge": -0.22}, {"atoms": "Si1–H13", "group": "H", "length_ang": 1.498, "bond_order": 0.88, "charge": -0.22}, {"atoms": "Si1–H14", "group": "H", "length_ang": 1.499, "bond_order": 0.87, "charge": -0.23}]}], "barrier": {"at_25_C_kJ_per_mol": {"ωB97M-V": 45.9, "PBE0-D3(BJ)": 47.8, "r²SCAN-D4": 47.4, "LC-ωPBE-D3(BJ)": 49.6, "ωB97M-V in C-PCM": 39.2}, "range_over_the_methods_kJ_per_mol": 10.4, "that_range_as_percent_of_ωB97M-V's_barrier": 23, "by_ωB97M-V_it_runs": "from the separate reactants to saddle 1", "its_parts_by_ωB97M-V_kJ_per_mol": {"energy_in_a_vacuum": -51.1, "the_continuum": 35.2, "zero_point_energy": 10.1, "thermal_enthalpy": -2.0, "minus_T_times_entropy": 53.7}, "the_same_rise_by_the_structures'_B3LYP-D4_kJ_per_mol": 56.4}, "rates": [{"celsius": 25, "barrier_by_ωB97M-V_kJ_per_mol": 45.9, "log10_of_the_rate_per_second_with_1_mol_per_L_of_etchant_with_its_parts_together": {"ωB97M-V": 4.7, "PBE0-D3(BJ)": 4.4, "r²SCAN-D4": 4.5, "LC-ωPBE-D3(BJ)": 4.1, "ωB97M-V in C-PCM": 5.9}}, {"celsius": 80, "barrier_by_ωB97M-V_kJ_per_mol": 56.0, "log10_of_the_rate_per_second_with_1_mol_per_L_of_etchant_with_its_parts_together": {"ωB97M-V": 4.6, "PBE0-D3(BJ)": 4.3, "r²SCAN-D4": 4.4, "LC-ωPBE-D3(BJ)": 4.0, "ωB97M-V in C-PCM": 5.6}}], "net_reaction": {"about": "That bond's reaction with the neutral reagent, between separate molecules in the continuum with no explicit water, each at 1 mol/L but for water, which is pure. Against eight measured equilibria, ωB97M-V's net reactions are 28 kJ/mol (109%) too favourable for the four in which HF replaces a borate's OH, and 6 (47%) off on average for the rest.", "smiles": "O + [SiH3][GeH3] >> O[SiH3] + [GeH4]", "free_energy_at_25_C_kJ_per_mol": {"ωB97M-V": -68.0, "PBE0-D3(BJ)": -51.5, "r²SCAN-D4": -63.0, "LC-ωPBE-D3(BJ)": -59.4, "CCSD(T)": -63.8, "ωB97M-V in C-PCM": -72.0}, "energy_without_thermal_terms_by_ωB97M-V_kJ_per_mol": -53.3}, "other_saddles_or_held_points": {"about": "These are the structures' own B3LYP-D4 energies, with no thermal terms, above the reactants' complex. None is on the paths above.", "list": [{"between": ["the reactants' complex", "intermediate 2"], "is_a_saddle": true, "energy_kJ_per_mol": 35.0, "changing_bonds_ang": ["Si–Ge 2.48", "Si–O 2.12", "O–H 1.36", "O–H 1.11"]}]}, "starts_in_the_search": 8962, "series": ["Si–GeH₃, with H or GeH₃ on the centre, in which what changes is the number of GeH₃ groups on the centre", "Si–GeH₃, with H or OH on the centre, in which what changes is the number of OH groups on the centre", "Si–GeH₃, with H or F on the centre, in which what changes is the number of F groups on the centre", "MH₃–M′H₃, in which what changes is the elements M and M′", "SiH₃–GeH₃ with each etchant"], "structures_ang": {"the separate cluster": ["Si -0.064 -1.006 -0.659", "Ge 0.063 0.990 0.649", "H -1.444 -1.201 -1.174", "H 0.865 -0.924 -1.816", "H 0.305 -2.189 0.162", "H -0.323 2.220 -0.197", "H 1.495 1.201 1.182", "H -0.896 0.911 1.854"], "the reactants' complex": ["Si 1.217 -2.766 -2.372", "Ge 0.936 -0.557 -3.238", "O -3.031 1.369 -0.341", "C -0.187 -0.426 0.799", "N 1.030 0.059 1.529", "C 2.247 -0.623 0.982", "C 1.162 1.541 1.344", "C 0.893 -0.253 2.989", "O -1.001 2.573 -1.474", "O -2.814 1.862 2.211", "O -2.752 -1.013 -1.391", "H 2.625 -2.976 -1.944", "H 0.889 -3.767 -3.422", "H 0.328 -2.994 -1.206", "H 1.752 -0.376 -4.535", "H -0.547 -0.282 -3.564", "H 1.406 0.502 -2.221", "H -3.850 1.760 -0.676", "H -0.083 -0.165 -0.258", "H -0.256 -1.512 0.920", "H -1.066 0.068 1.225", "H 2.130 -1.705 1.117", "H 2.331 -0.379 -0.083", "H 3.125 -0.260 1.528", "H 2.048 1.883 1.893", "H 1.271 1.747 0.273", "H 0.258 2.022 1.733", "H 0.000 0.256 3.370", "H 1.790 0.106 3.508", "H 0.793 -1.339 3.104", "H -1.790 2.102 -1.038", "H -0.329 1.885 -1.582", "H -2.698 1.002 2.639", "H -2.910 1.650 1.219", "H -2.867 -0.085 -0.992", "H -2.048 -0.911 -2.049"], "saddle 1": ["Si -0.831 -0.856 2.532", "Ge -0.129 1.420 2.611", "O -2.753 0.215 1.526", "C 0.597 -0.229 -1.414", "N 2.071 -0.025 -1.228", "C 2.806 -0.592 -2.404", "C 2.519 -0.718 0.022", "C 2.360 1.442 -1.116", "O -3.885 -1.801 0.392", "O -2.412 1.620 -0.610", "O -2.831 -0.774 -1.999", "H -0.897 -1.495 1.198", "H 0.368 -1.575 3.129", "H -1.890 -1.248 3.494", "H -1.115 2.289 3.428", "H 1.266 1.606 3.269", "H -0.031 2.057 1.208", "H -3.282 0.641 2.214", "H 0.401 -1.304 -1.495", "H 0.286 0.288 -2.330", "H 0.076 0.188 -0.546", "H 2.462 -0.078 -3.310", "H 2.588 -1.664 -2.467", "H 3.880 -0.428 -2.256", "H 2.281 -1.785 -0.066", "H 1.989 -0.279 0.874", "H 3.601 -0.574 0.132", "H 2.031 1.933 -2.039", "H 1.810 1.838 -0.255", "H 3.440 1.574 -0.976", "H -3.445 -2.595 0.729", "H -3.458 -1.017 0.902", "H -2.539 1.114 0.275", "H -1.503 1.950 -0.576", "H -2.618 0.111 -1.623", "H -3.211 -1.250 -1.226"], "intermediate 1": ["Si 1.154 -1.261 -2.079", "Ge 3.459 0.277 -1.823", "O -0.388 -2.147 -2.168", "C 1.050 0.050 1.834", "N 0.215 1.283 1.661", "C 0.907 2.227 0.724", "C -1.123 0.905 1.096", "C 0.025 1.948 2.991", "O -3.689 -1.190 0.140", "O -1.355 -2.795 0.388", "O -2.627 -0.630 -2.322", "H 1.845 -2.156 -1.118", "H 0.491 -0.037 -1.583", "H 1.542 -1.375 -3.507", "H 3.516 1.740 -2.450", "H 3.976 0.663 -0.367", "H 4.850 -0.245 -2.400", "H -0.370 -2.976 -2.672", "H 2.022 0.343 2.247", "H 1.180 -0.424 0.856", "H 0.529 -0.629 2.520", "H 1.038 1.724 -0.241", "H 1.882 2.489 1.151", "H 0.285 3.122 0.610", "H -0.967 0.419 0.127", "H -1.611 0.215 1.793", "H -1.720 1.817 0.977", "H -0.478 1.243 3.663", "H -0.590 2.844 2.847", "H 1.010 2.219 3.388", "H -4.502 -1.706 0.032", "H -3.401 -0.971 -0.782", "H -0.992 -2.601 -0.505", "H -2.193 -2.285 0.410", "H -3.150 -0.887 -3.096", "H -1.822 -1.212 -2.342"], "held point 1": ["Si 0.888 -1.487 -2.292", "Ge 4.067 0.693 -1.658", "O -0.621 -2.232 -2.203", "C 1.051 -0.035 1.718", "N 0.253 1.211 1.480", "C 0.995 2.105 0.532", "C -1.078 0.849 0.891", "C 0.044 1.924 2.781", "O -3.810 -1.238 0.440", "O -1.483 -2.837 0.521", "O -2.868 -0.561 -2.048", "H 1.811 -2.157 -1.350", "H 0.613 -0.098 -1.888", "H 1.401 -1.575 -3.678", "H 3.860 2.285 -1.536", "H 4.176 0.495 -0.065", "H 5.662 0.825 -1.844", "H -0.752 -3.079 -2.659", "H 2.018 0.249 2.149", "H 1.200 -0.544 0.760", "H 0.495 -0.679 2.409", "H 1.140 1.568 -0.412", "H 1.965 2.355 0.977", "H 0.400 3.012 0.371", "H -0.911 0.323 -0.055", "H -1.606 0.199 1.597", "H -1.646 1.771 0.720", "H -0.494 1.255 3.463", "H -0.544 2.830 2.592", "H 1.025 2.185 3.196", "H -4.624 -1.756 0.349", "H -3.574 -0.969 -0.481", "H -1.173 -2.663 -0.388", "H -2.316 -2.320 0.584", "H -3.453 -0.729 -2.803", "H -2.112 -1.176 -2.169"], "intermediate 2": ["Si -1.162 3.028 2.057", "Ge -0.425 -3.097 -2.366", "O -1.961 1.809 -1.809", "C 0.977 0.519 -0.746", "N 1.750 -0.246 0.287", "C 2.710 -1.175 -0.392", "C 0.797 -1.038 1.130", "C 2.510 0.710 1.154", "O -2.816 -0.369 1.324", "O -2.798 -0.830 -1.335", "O -1.913 2.085 0.929", "H -0.458 4.101 1.318", "H -0.185 2.236 2.848", "H -2.143 3.637 2.992", "H 0.853 -2.651 -3.226", "H -0.762 -4.353 -3.309", "H 0.439 -3.962 -1.328", "H -2.481 0.061 -1.613", "H 1.683 1.102 -1.349", "H 0.271 1.179 -0.232", "H 0.434 -0.198 -1.373", "H 3.396 -0.577 -1.004", "H 2.141 -1.867 -1.022", "H 3.265 -1.725 0.377", "H 0.114 -0.341 1.629", "H 0.237 -1.717 0.476", "H 1.375 -1.605 1.870", "H 3.200 1.281 0.521", "H 3.066 0.133 1.903", "H 1.795 1.381 1.644", "H -2.237 1.164 1.164", "H -2.167 -0.938 1.764", "H -1.924 2.028 -0.848", "H -2.100 -1.468 -1.639", "H -2.800 -0.644 0.366", "H -2.683 2.350 -2.163"], "saddle 2": ["Si 0.492 0.185 -2.717", "Ge 0.632 -2.672 0.274", "O -4.291 -1.858 -2.260", "C -0.258 1.287 1.172", "N 1.082 1.504 1.807", "C 2.160 1.227 0.802", "C 1.238 0.574 2.973", "C 1.190 2.922 2.279", "O -1.826 -2.767 -3.288", "O -0.527 -0.817 -1.917", "O -2.837 0.069 -0.810", "H 0.343 0.037 -4.191", "H 0.236 1.613 -2.380", "H 1.909 -0.116 -2.369", "H 2.125 -2.474 0.736", "H -0.087 -2.669 1.677", "H 0.644 -4.221 -0.024", "H -3.501 -2.275 -2.670", "H -1.035 1.493 1.917", "H -0.354 1.968 0.319", "H -0.318 0.247 0.834", "H 3.133 1.390 1.281", "H 2.031 1.913 -0.044", "H 2.066 0.188 0.469", "H 1.157 -0.456 2.609", "H 0.441 0.788 3.696", "H 2.221 0.746 3.426", "H 2.175 3.062 2.739", "H 1.074 3.586 1.414", "H 0.395 3.106 3.011", "H -1.518 -3.604 -2.907", "H -1.316 -2.067 -2.802", "H -3.897 -1.137 -1.721", "H -0.036 -1.554 -1.022", "H -1.971 -0.203 -1.215", "H -2.971 0.984 -1.099"], "the products' complex": ["Si 1.335 -1.797 -2.701", "Ge 3.004 -1.451 1.355", "O -1.620 0.447 -3.177", "C -2.563 0.786 1.599", "N -1.175 0.222 1.568", "C -1.018 -0.786 2.666", "C -0.937 -0.439 0.243", "C -0.183 1.328 1.761", "O -0.999 2.798 -1.767", "O 0.868 -0.273 -2.897", "O 1.587 1.751 -1.423", "H 1.486 -2.538 -3.996", "H 2.659 -1.917 -2.010", "H 0.378 -2.613 -1.886", "H 1.896 -2.442 0.966", "H 4.381 -2.076 1.067", "H 2.895 -1.121 2.855", "H 2.849 -0.159 0.538", "H -2.658 1.518 0.789", "H -3.275 -0.036 1.457", "H -2.722 1.267 2.571", "H -1.198 -0.287 3.625", "H 0.002 -1.185 2.629", "H -1.748 -1.589 2.509", "H -1.669 -1.246 0.121", "H -1.055 0.309 -0.545", "H 0.080 -0.844 0.235", "H -0.367 1.794 2.736", "H 0.826 0.901 1.724", "H -0.316 2.058 0.955", "H -0.074 2.531 -1.563", "H -1.333 2.029 -2.282", "H -0.659 0.127 -3.103", "H 1.347 0.930 -1.967", "H -1.770 0.582 -4.124", "H 1.741 1.419 -0.527"]}, "run_times": ["search by a learned potential (OrbMol-v2) plus a model of solvation (36 atoms): 1,371 s on 32 vCPUs (AMD EPYC).", "convergence of saddles, with the descents to their ends, by B3LYP-D4 in C-PCM water, in PySCF, 6 runs (36 atoms): 899 to 1,606 s each on 16 vCPUs (AMD EPYC, Intel Xeon).", "relaxation of the lowest candidates by B3LYP-D4 in C-PCM water, in PySCF, 4 runs (36 atoms): 748 to 914 s each on 16 vCPUs (AMD EPYC, Intel Xeon).", "vibrations by B3LYP-D4 in C-PCM water, in PySCF, 7 runs (36 atoms): 1,068 to 2,180 s each on 32 vCPUs (AMD EPYC, Intel Xeon).", "def2-TZVPD single points in PySCF, in four functionals in SMD water, and in ωB97M-V also in C-PCM and a vacuum, 8 runs (36 atoms): 774 to 1,443 s each on 8 vCPUs (AMD EPYC, Intel Xeon).", "search by a learned potential (OrbMol-v2) plus a model of solvation, 4 runs (3 to 8 atoms): 10 to 20 s each on 4 vCPUs (AMD EPYC).", "relaxation of the lowest candidates by B3LYP-D4 in C-PCM water, in PySCF, 4 runs (3 to 8 atoms): 14 to 34 s each on 4 vCPUs (AMD EPYC).", "vibrations by B3LYP-D4 in C-PCM water, in PySCF, 4 runs (3 to 8 atoms): 7 to 54 s each on 4 vCPUs (AMD EPYC).", "search by a learned potential (OrbMol-v2) plus a model of solvation (28 atoms): 2,044 s on 16 vCPUs (AMD EPYC).", "relaxation of the lowest candidates by B3LYP-D4 in C-PCM water, in PySCF (28 atoms): 419 s on 8 vCPUs (AMD EPYC).", "vibrations by B3LYP-D4 in C-PCM water, in PySCF (28 atoms): 659 s on 16 vCPUs (AMD EPYC).", "def2-TZVPD single points in PySCF, in four functionals in SMD water, and in ωB97M-V also in C-PCM and a vacuum, 5 runs (3 to 28 atoms): 18 to 758 s each on 4 vCPUs (AMD EPYC, Intel Xeon)."]}